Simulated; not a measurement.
{"material": "In(101) on SiO₂(110) (rutile structure)", "family": "metal films on oxides and halides", "design": {"metal": "In(101)", "substrate": "r-SiO2(110)"}, "interface": "In(101) on SiO₂(110) (rutile structure)", "metal_structure": "body-centred tetragonal", "model": "A clean film on a clean face, at 0 K. It is strained to a common cell with at least six of its atoms to a layer, and never to a smaller one or a multiple of that, even where the two lattices match, so it usually meets the face at many different sites. The work of adhesion is the work to part them, or twice the metal's surface energy if that is less. The contact angle follows from it by the Young–Dupré equation.", "method": "r²SCAN+rVV10 with PAW at 450 eV, in the DFT code. The learned potential PET-MAD searched for the face's reconstruction and the film's placing, and DFT relaxed the lowest that it found, with the ceramic's lower half held and the film's outer layers rigid. There is no dipole correction. The ceramic's surface energy is the mean for slabs of six and of seven layers, which give 1.68 and 1.69 J/m², by r²SCAN+rVV10, with its own PAW datasets and a smooth cutoff centred on 540 eV. Those two had every atom free, 0.05 eV of smearing and a dipole correction. Each material's crystal, the ceramic's surface energy, the metal's and an insulator's band edges were calculated once beforehand, and aren't among this design's timed runs. The crystals and edges are from the DFT code, and a surface energy whose method isn't given above is from the DFT code.", "check_against_measurements": {"summary": "The work of adhesion was compared with published wetting, mostly read at second hand (Harding 1970, Ogino 1973, Li 1992, Gladkikh 2015, and others). Nearly all is of liquid drops, whose works were divided by 0.78, the median ratio of the liquids' measured tensions to the calculated surface energies. On 46 pairs, changes were 0.73 J/m² off, against 0.84 for predicting none, but changes of substrate alone were no better than predicting none, and Fe, Co and Ni on silica came out about 1 J/m² too low. So the least change is supported only for a change of metal. A single contact angle, fitted to all pairs, does better, at 0.60. Pairs that reacted in the laboratory were left out, though some are allowed here, such as Ti on MgO. The angle was not scored, and the height and the barrier are unchecked. Three pairs that were found later, on Y₂O₃ and BaTiO₃, were missed by 0.4 to 0.6 J/m², and leave those figures nearly as they are. Only 16 of the listed crystals were compared, so the rest are unchecked, as are films of Sb, Bi and compounds.", "properties": {"work of adhesion": {"bar": "missed, with an error in a change of 0.73 J/m² where at most 0.45 was allowed, and 73% of signs right where 80% were needed", "least_change_taken_as_resolved": "0.8 J/m²"}}, "failed": {"a work of adhesion's change between two substrates": "an error in a change of 0.68 J/m², against a bar of 0.45 and 0.60 for predicting no change"}}, "caution": "Some of these results are doubtful; see the notes after them.", "work_of_adhesion_J_per_m2": 0.58, "work_to_part_J_per_m2": 0.58, "work_to_part_before_sides_relax_J_per_m2": 1.17, "work_to_part_by_PET_MAD_J_per_m2": 0.41, "given_back_as_sides_relax_J_per_m2": {"film": 0.08, "ceramic": 0.5}, "contact_angle_degrees": 83, "metal_surface_energy_J_per_m2": 0.52, "ceramic_surface_energy_mean_of_both_faces_J_per_m2": 1.68, "first_layer_above_highest_ceramic_atom_angstrom": 2.4, "first_layer_to_nearest_ceramic_atom": {"In–O": {"least_angstrom": 2.45, "mean_angstrom": 3.01, "film_atoms": 8, "film_atoms_near_the_least": 4, "near_means_within_angstrom": 0.35}, "In–Si": {"least_angstrom": 2.71, "mean_angstrom": 3.65, "film_atoms": 8, "film_atoms_near_the_least": 1, "near_means_within_angstrom": 0.35}}, "in_the_top_angstrom_of_a_cell_of_the_bare_face": "1 O and 1 Si", "area_angstrom2": 78.8, "film_principal_strains": [0.033, 0.0034], "angle_as_laid_between_film_shortest_in_plane_bond_and_face_shortest_repeat_degrees": 0.0, "k_mesh": [4, 2, 1], "electron_barrier_with_HSE06_edges_eV": 2.93, "ceramic_HSE06_gap_on_its_mesh_eV": 7.74, "barrier_range_over_the_middle_atoms_eV": 2.74, "barrier_definition": "The bulk's HSE06 conduction edge, lined up on the electrostatic potential at the slab's middle atoms, less the slab's r²SCAN+rVV10 Fermi level. The range is the span of those atoms' line-ups. That span is between single sites of a thin, relaxed slab, and isn't the mean's error. In 173 test designs the innermost atoms alone moved the mean by at most about 0.25 eV.", "bulk_HSE06_and_r2SCAN_edges_seconds_on_16_CPUs": 4, "crystals": ["SiO₂ is indexed in P42/mnm, with a = 4.175 Å, c = 2.668 Å, as DFT relaxed it. It started from the Crystallography Open Database's entry 9005796, which PET-MAD relaxed first."], "structure_relaxed_by_PET_MAD": {"cell_angstrom": [[-5.905, 0.0, 0.0], [0.0, -13.34, 0.0], [0.0, 0.0, 30.055]], "elements": ["O", "O", "O", "O", "O", "Si", "Si", "Si", "Si", "Si", "O", "O", "O", "O", "O", "O", "O", "O", "O", "O", "Si", "Si", "Si", "Si", "Si", "O", "O", "O", "O", "O", "O", "O", "O", "O", "O", "Si", "Si", "Si", "Si", "Si", "O", "O", "O", "O", "O", "O", "O", "O", "O", "O", "Si", "Si", "Si", "Si", "Si", "O", "O", "O", "O", "O", "O", "O", "O", "O", "O", "Si", "Si", "Si", "Si", "Si", "O", "O", "O", "O", "O", "O", "O", "O", "O", "O", "Si", "Si", "Si", "Si", "Si", "O", "O", "O", "O", "O", "In", "In", "In", "In", "In", "In", "In", "In", "In", "In", "In", "In", "In", "In", "In", "In", "In", "In", "In", "In", "In", "In", "In", "In", "In", "In", "In", "In", "In", "In", "In", "In"], "positions_angstrom": [[-2.952, -10.675, 5.5], [-2.952, -8.007, 5.5], [-2.952, -5.339, 5.5], [-2.952, -2.671, 5.5], [-2.952, -0.003, 5.5], [-2.952, -9.341, 6.499], [-2.952, -6.673, 6.499], [-2.952, -4.005, 6.499], [-2.952, -1.337, 6.499], [-2.952, -12.009, 6.499], [-4.816, -9.34, 6.539], [-4.816, -6.672, 6.539], [-4.816, -4.004, 6.539], [-4.816, -1.336, 6.539], [-4.816, -12.008, 6.539], [-1.088, -9.34, 6.538], [-1.088, -6.672, 6.538], [-1.088, -4.004, 6.538], [-1.088, -1.336, 6.538], [-1.088, -12.008, 6.538], [-5.904, -10.674, 6.781], [-5.904, -8.006, 6.781], [-5.904, -5.338, 6.781], [-5.904, -2.67, 6.781], [-5.904, -0.002, 6.781], [-2.952, -10.672, 7.809], [-2.952, -8.004, 7.809], [-2.952, -5.337, 7.809], [-2.952, -2.669, 7.809], [-2.952, -0.001, 7.809], [-0.0, -10.672, 8.478], [-0.0, -8.004, 8.478], [-0.0, -5.336, 8.478], [-0.0, -2.668, 8.478], [-0.0, -0.001, 8.478], [0.0, -9.338, 9.617], [0.0, -6.67, 9.617], [0.0, -4.002, 9.617], [0.0, -1.334, 9.617], [0.0, -12.006, 9.617], [-1.806, -9.338, 9.617], [-1.806, -6.67, 9.617], [-1.806, -4.002, 9.617], [-1.806, -1.334, 9.617], [-1.806, -12.006, 9.617], [-4.099, -9.338, 9.617], [-4.099, -6.67, 9.617], [-4.099, -4.002, 9.617], [-4.099, -1.334, 9.617], [-4.099, -12.006, 9.617], [-2.952, -10.672, 9.617], [-2.952, -8.004, 9.617], [-2.952, -5.336, 9.617], [-2.952, -2.668, 9.617], [-2.952, 0.0, 9.617], [-5.906, -10.673, 10.784], [-5.905, -8.008, 10.782], [-5.904, -5.336, 10.782], [-5.906, -2.665, 10.782], [-5.906, 0.001, 10.783], [-2.952, -10.671, 11.489], [-2.954, -8.003, 11.484], [-2.956, -5.335, 11.465], [-2.954, -2.667, 11.484], [-2.952, 0.001, 11.489], [-2.953, -9.328, 12.716], [-2.955, -6.653, 12.711], [-2.954, -4.016, 12.712], [-2.952, -1.341, 12.716], [-2.952, -12.004, 12.721], [-4.811, -9.337, 12.733], [-4.814, -6.671, 12.73], [-4.814, -3.999, 12.729], [-4.81, -1.332, 12.732], [-4.81, -12.005, 12.735], [-1.095, -9.338, 12.736], [-1.097, -6.67, 12.722], [-1.097, -4.0, 12.723], [-1.094, -1.333, 12.736], [-1.093, -12.005, 12.741], [0.0, -10.67, 12.464], [-0.002, -8.0, 12.464], [-0.003, -5.335, 12.468], [-0.002, -2.67, 12.464], [0.001, -0.001, 12.462], [-2.952, -10.664, 13.789], [-2.952, -7.989, 13.783], [-2.956, -5.335, 13.771], [-2.951, -2.68, 13.783], [-2.951, -0.005, 13.789], [-5.748, -12.028, 16.815], [-8.704, -10.479, 16.229], [-5.779, -15.379, 16.715], [-8.698, -13.51, 16.226], [-6.39, -18.696, 16.545], [-8.79, -16.603, 16.167], [-5.796, -8.692, 16.723], [-8.828, -20.718, 16.165], [-4.554, -10.333, 19.275], [-7.62, -8.679, 19.296], [-4.543, -13.736, 19.269], [-7.604, -12.007, 19.322], [-4.62, -17.101, 19.159], [-7.6, -15.335, 19.296], [-4.629, -20.306, 19.165], [-7.682, -18.681, 19.307], [-6.496, -10.36, 21.856], [-9.448, -8.693, 21.856], [-6.496, -13.695, 21.856], [-9.448, -12.028, 21.856], [-6.496, -17.03, 21.856], [-9.448, -15.363, 21.856], [-6.496, -20.365, 21.856], [-9.448, -18.698, 21.856], [-5.32, -12.028, 24.555], [-8.273, -10.36, 24.555], [-5.32, -15.363, 24.555], [-8.273, -13.695, 24.555], [-5.32, -18.698, 24.555], [-8.273, -17.03, 24.555], [-5.32, -8.693, 24.555], [-8.273, -20.365, 24.555]]}, "structure_relaxed_by_DFT": {"cell_angstrom": [[-5.905, 0.0, 0.0], [0.0, -13.34, 0.0], [0.0, 0.0, 30.055]], "elements": ["O", "O", "O", "O", "O", "Si", "Si", "Si", "Si", "Si", "O", "O", "O", "O", "O", "O", "O", "O", "O", "O", "Si", "Si", "Si", "Si", "Si", "O", "O", "O", "O", "O", "O", "O", "O", "O", "O", "Si", "Si", "Si", "Si", "Si", "O", "O", "O", "O", "O", "O", "O", "O", "O", "O", "Si", "Si", "Si", "Si", "Si", "O", "O", "O", "O", "O", "O", "O", "O", "O", "O", "Si", "Si", "Si", "Si", "Si", "O", "O", "O", "O", "O", "O", "O", "O", "O", "O", "Si", "Si", "Si", "Si", "Si", "O", "O", "O", "O", "O", "In", "In", "In", "In", "In", "In", "In", "In", "In", "In", "In", "In", "In", "In", "In", "In", "In", "In", "In", "In", "In", "In", "In", "In", "In", "In", "In", "In", "In", "In", "In", "In"], "positions_angstrom": [[-2.952, -10.675, 5.5], [-2.952, -8.007, 5.5], [-2.952, -5.339, 5.5], [-2.952, -2.671, 5.5], [-2.952, -0.003, 5.5], [-2.952, -9.341, 6.499], [-2.952, -6.673, 6.499], [-2.952, -4.005, 6.499], [-2.952, -1.337, 6.499], [-2.952, -12.009, 6.499], [-4.816, -9.34, 6.539], [-4.816, -6.672, 6.539], [-4.816, -4.004, 6.539], [-4.816, -1.336, 6.539], [-4.816, -12.008, 6.539], [-1.088, -9.34, 6.538], [-1.088, -6.672, 6.538], [-1.088, -4.004, 6.538], [-1.088, -1.336, 6.538], [-1.088, -12.008, 6.538], [-5.904, -10.674, 6.781], [-5.904, -8.006, 6.781], [-5.904, -5.338, 6.781], [-5.904, -2.67, 6.781], [-5.904, -0.002, 6.781], [-2.952, -10.672, 7.809], [-2.952, -8.004, 7.809], [-2.952, -5.337, 7.809], [-2.952, -2.669, 7.809], [-2.952, -0.001, 7.809], [-0.0, -10.672, 8.478], [-0.0, -8.004, 8.478], [-0.0, -5.336, 8.478], [-0.0, -2.668, 8.478], [-0.0, -0.001, 8.478], [0.0, -9.338, 9.617], [0.0, -6.67, 9.617], [0.0, -4.002, 9.617], [0.0, -1.334, 9.617], [0.0, -12.006, 9.617], [-1.806, -9.338, 9.617], [-1.806, -6.67, 9.617], [-1.806, -4.002, 9.617], [-1.806, -1.334, 9.617], [-1.806, -12.006, 9.617], [-4.099, -9.338, 9.617], [-4.099, -6.67, 9.617], [-4.099, -4.002, 9.617], [-4.099, -1.334, 9.617], [-4.099, -12.006, 9.617], [-2.952, -10.672, 9.617], [-2.952, -8.004, 9.617], [-2.952, -5.336, 9.617], [-2.952, -2.668, 9.617], [-2.952, 0.0, 9.617], [-5.906, -10.68, 10.757], [-5.901, -8.032, 10.742], [-5.903, -5.336, 10.768], [-5.901, -2.64, 10.742], [-5.906, 0.008, 10.757], [-2.953, -10.68, 11.438], [-2.966, -8.029, 11.429], [-2.968, -5.336, 11.424], [-2.966, -2.643, 11.429], [-2.953, 0.008, 11.438], [-2.955, -9.336, 12.684], [-2.96, -6.672, 12.662], [-2.96, -4.002, 12.661], [-2.955, -1.338, 12.684], [-2.953, -12.006, 12.688], [-4.81, -9.354, 12.681], [-4.796, -6.727, 12.678], [-4.796, -3.946, 12.678], [-4.81, -1.319, 12.681], [-4.807, -12.006, 12.685], [-1.098, -9.354, 12.679], [-1.134, -6.739, 12.625], [-1.134, -3.934, 12.624], [-1.098, -1.319, 12.679], [-1.096, -12.006, 12.69], [0.0, -10.67, 12.458], [-0.004, -7.995, 12.431], [-0.018, -5.336, 12.864], [-0.004, -2.678, 12.43], [0.0, -0.002, 12.459], [-2.952, -10.673, 13.734], [-2.953, -8.012, 13.732], [-2.941, -5.336, 13.715], [-2.953, -2.662, 13.732], [-2.952, -0.001, 13.734], [-5.628, -12.013, 16.3], [-8.612, -10.508, 16.204], [-5.674, -15.351, 16.315], [-8.599, -13.523, 16.203], [-6.523, -18.668, 15.508], [-8.654, -16.569, 16.103], [-5.672, -8.667, 16.311], [-8.642, -20.806, 16.111], [-4.562, -10.346, 18.89], [-7.478, -8.656, 18.934], [-4.556, -13.685, 18.889], [-7.548, -11.998, 18.935], [-4.418, -17.09, 18.769], [-7.472, -15.338, 18.94], [-4.414, -20.288, 18.774], [-7.256, -18.665, 18.619], [-6.604, -10.348, 21.427], [-9.556, -8.681, 21.427], [-6.604, -13.683, 21.427], [-9.556, -12.016, 21.427], [-6.604, -17.018, 21.427], [-9.556, -15.351, 21.427], [-6.604, -20.353, 21.427], [-9.556, -18.686, 21.427], [-5.428, -12.016, 24.126], [-8.381, -10.348, 24.126], [-5.428, -15.351, 24.126], [-8.381, -13.683, 24.126], [-5.428, -18.686, 24.126], [-8.381, -17.018, 24.126], [-5.428, -8.681, 24.126], [-8.381, -20.353, 24.126]]}, "notes_on_the_results": {"warnings": ["The film lies on a thinner slab than the surface energy is for, and wasn't tried on a thicker one."]}, "run_times": ["search of a film's placings with PET-MAD (122 atoms): 99 s on 16 vCPUs (AMD EPYC).", "r²SCAN+rVV10 relaxation of a slab, 5 runs (32 to 122 atoms): 41 to 867 s each on 16 vCPUs (AMD EPYC, Intel Xeon).", "r²SCAN+rVV10 levels of a slab (122 atoms): 62 s on 16 vCPUs (AMD EPYC)."]}